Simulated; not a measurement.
{"formula": "LaOs2", "space_group": "P6_3/mmc", "property": "relaxed structure and ground state", "method": {"name": "vdW-DF3-opt2", "program": "VASP 6.6.1", "in_general": "The crystal is relaxed with density functional theory in VASP, a plane-wave PAW code, using vdW-DF3-opt2, a nonlocal van der Waals functional, with spin. DFT starts from a learned potential's guess (PET-MAD or PET-OMat) where that lies near the starting structure, and from the starting structure too where the guess goes far. A few collinear magnetic orders are tried wherever a moment survives, and the relaxation keeps the starting symmetry unless such an order lowers it. All this is at 0 K, for perfectly ordered crystals, without zero-point energy, spin–orbit coupling or a Hubbard U. VASP gives the energies, forces and stresses, and our own optimiser moves the atoms and the cell, with the stress corrected for the finite cutoff."}, "structure": {"cell": {"a": 5.345, "c": 9.222}, "sites": [["La", "4f", "1/3", "2/3", 0.0647], ["Os", "2a", 0, 0, 0], ["Os", "6h", 0.8308, 0.6616, 0.25]], "relaxed_in": "vdW-DF3-opt2", "starting_structure": "a calculated one from the Materials Project", "before_relaxation": {"space_group": "P6_3/mmc", "cell": {"a": 5.346, "c": 9.327}, "sites": [["La", "4f", "1/3", "2/3", 0.0651], ["Os", "2a", 0, 0, 0], ["Os", "6h", 0.8308, 0.6616, 0.25]]}}, "values": {"volume_Å3_per_atom": 19.01, "density_g_per_cm3": 15.12, "formation_energy_eV_per_atom": -0.072, "band_gap_eV": 0.0, "magnetic_order": "none"}, "notes_on_the_results": {"notes": ["Relaxed LaOs₂: space group P6_3/mmc, 12 atoms in the primitive cell, 19.01 Å³ per atom, 15.12 g/cm³", "Neighbours: La has 12 Os (3 at 3.14, 6 at 3.17 and 3 at 3.28 Å) and 4 La (3 at 3.31 and 1 at 3.42 Å). Os1 has 6 Os at 2.79 Å and 6 La at 3.14 Å [icosahedron]. Os2 has 6 Os (2 at 2.63, 2 at 2.71 and 2 at 2.79 Å) and 6 La (4 at 3.17 and 2 at 3.28 Å) [icosahedron].", "Formation energy: −0.072 eV per atom, from double hcp La (space group P6_3/mmc) and hcp Os (space group P6_3/mmc).", "Magnetism: no moments. No lower state came from starting with parallel or opposed spins.", "Band gap (vdW-DF3-opt2): none, so it is a metal. The density of states at the Fermi level, averaged over about 0.1 eV, is 1.10 per eV per atom."]}, "run_times": {"this_calculation": ["VASP, vdW-DF3-opt2 single point, 10 runs (12 atoms): from 1.7 min (32 k-points, spin-polarised, light settings) to 5.0 min (144 k-points, spin-polarised, light settings) on 16 vCPUs, summing to 26 min.", "The learned potential PET-OMat, finite-difference Hessian to precondition DFT's relaxation (12 atoms): 10 s on 4 vCPUs (AMD EPYC).", "VASP, vdW-DF3-opt2 relaxation (12 atoms, 144 k-points, 6 steps): 6.8 min on 16 vCPUs (AMD EPYC).", "VASP, vdW-DF3-opt2 single point with band energies (12 atoms, 320 k-points, bands at 64 k-points): 4.9 min on 16 vCPUs (Intel Xeon).", "Together these used 10 vCPU-hours."]}}